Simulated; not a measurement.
{"formula": "Cs2NiCdH6", "space_group": "Fm-3m", "property": "relaxed structure and formation energy", "method": {"name": "r²SCAN", "program": "dft", "known_error": "On compounds other than oxides and halides in our tests, it missed measured formation enthalpies by 0.06 eV per atom and volumes by 1.6% on average. Its competing phases and elements may have used any of our builds. Put on one zero, their energies agreed within 0.13 meV per atom in nine of ten, but about one magnetic run in fifty ended in another state."}, "notes": ["A learned potential took the relaxation's first steps, and DFT finished it. No distortion of lower symmetry was looked for, except any that an order of spins or orbitals brings, so the crystal may be unstable against one.", "The hull is built from a list of measured and predicted phases of these elements, in the same method. Most of those were relaxed by a learned potential and then loosely by DFT, which in a few left the potential's cell as it was.", "In our tests the cohesive energies of 22 transition metals missed by 0.4 eV per atom on average, and a compound carries its elements' errors in proportion.", "The formation energy leaves out zero-point energy, which matters with so much hydrogen.", "Our list of phases has no other structure of this formula, so none was compared.", "The gap in r²SCAN is typically 20 to 30% too narrow, by our tests."], "values": {"formation_energy_eV_per_atom": -0.164, "energy_above_hull_meV_per_atom": 78, "cohesive_energy_eV_per_atom": 2.27, "band_gap_eV": 1.99, "gap_is_direct": true, "least_direct_gap_eV": 1.99, "density_g_per_cm3": 4.24, "volume_Å3_per_atom": 17.35, "magnetic_order": "none", "dimensions_of_bonding": 3, "is_polar": false, "nearest_neighbours_Å": {"Ni–H": 1.51, "Cd–H": 2.91, "Cs–H": 3.21}, "neighbours": {"Cs": "12 H at 3.21 Å", "Ni": "6 H at 1.51 Å [NiH₆ octahedron]", "Cd": "6 H at 2.91 Å [CdH₆ octahedron]", "H": "1 Ni at 1.51 Å, 1 Cd at 2.91 Å and 4 Cs at 3.21 Å"}, "shortest_distances_of_other_pairs_Å": {"Cs–Ni": 3.83, "Cs–Cd": 3.83}, "lowest_mixture_of_other_formulas": [{"formula": "Cs2NiH6", "space_group": "Fm-3m", "share_of_atoms": 0.86, "formation_energy_eV_per_atom": -0.269, "structure_is_by_analogy": true}, {"formula": "CsCd13", "space_group": "Fm-3c", "share_of_atoms": 0.108, "formation_energy_eV_per_atom": -0.087, "structure_is_from": "the Materials Project"}, {"formula": "H2", "share_of_atoms": 0.018}, {"formula": "CsNi4H8", "space_group": "Cm", "share_of_atoms": 0.014, "formation_energy_eV_per_atom": -0.131, "structure_is_by_analogy": true}], "energy_above_that_mixture_meV_per_atom": 78}, "structure": {"cell": {"a": 8.854}, "sites": [["Cs", "8c", 0.25, 0.25, 0.25], ["Ni", "4a", 0, 0, 0], ["Cd", "4b", 0.5, 0.5, 0.5], ["H", "24e", 0.1709, 0, 0]], "relaxed_in": "r²SCAN", "before_relaxation": {"source": "a calculated one from the Alexandria database", "space_group": "Fm-3m", "cell": {"a": 8.941}, "sites": [["Cs", "8c", 0.25, 0.25, 0.25], ["Ni", "4a", 0, 0, 0], ["Cd", "4b", 0.5, 0.5, 0.5], ["H", "24e", 0.1713, 0, 0]]}}, "notes_on_the_results": {"notes": ["Through its 6 H, Ni shares corners with 6 Cd. Through its 6 H, Cd shares corners with 6 Ni. That count leaves out Cs.", "The formation energy is relative to bcc Cs, ferromagnetic fcc Ni, hcp Cd and H₂ molecules.", "No moments survive from a start with parallel spins.", "The band gap is direct, at L."]}, "run_times": {"relaxation_and_ground_state": ["The learned potential PET-OMat, first guess at the structure, which DFT may not use (10 atoms): 9 s on 4 vCPUs (AMD EPYC).", "r²SCAN single point, 2 runs (10 atoms): 7 s (6×6×6 k-mesh) and 12 s (4×4×4 k-mesh, spin-polarised) on 4 vCPUs (Intel Xeon).", "r²SCAN relaxation (10 atoms, 4×4×4 k-mesh, 4 steps): 9 s on 4 vCPUs (Intel Xeon).", "r²SCAN single point with band energies, 2 runs (10 atoms, 4×4×4 k-mesh): 8 s (bands at 22 k-points) and 10 s (bands at 32 k-points) on 4 vCPUs (Intel Xeon).", "Together these used 3.7 vCPU-minutes."]}}